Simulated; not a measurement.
{"formula": "CaAg2TiS4", "space_group": "I-42m", "property": "Pockels effect", "method": {"name": "r²SCAN perturbation theory for χ⁽²⁾, the Raman tensors, the Born charges and the vibrations at Γ, in a clamped cell at 0 K and at low optical frequency", "program": "The DFT code, with our own scripts for combining those by Veithen, Gonze and Ghosez's formula", "known_error": "In our tests on ten bulk crystals with gaps over 1.5 eV in r²SCAN, a main entry was typically 16% from the measured one and 0.6 to 1.3 times it, but three or four times off against films of AlN and GaN, and other entries were rougher."}, "notes": ["r is in Voigt's notation, with x, y and z along a, b and c. Symmetry gives the entries that aren't listed, and all change sign in the inverted crystal.", "Each largest value is over all polarisations of the light and directions of the field. The field's sense, which isn't given, is the one that makes r positive, and its parts' signs follow that.", "A field E changes the refractive index n by −n³rE/2.", "The remaining notes are on the crystal's structure and ground state.", "r²SCAN puts Cu's and Ag's filled d levels too high, so such a compound's gap is typically 0.6 to 1.1 eV too narrow, and can close."], "values": {"largest_r_pm_per_V": 7.01, "largest_n3r_pm_per_V": 115, "largest_n3r_over_the_permittivity_along_the_field_pm_per_V": 11.6, "of_the_largest_r": {"light_polarised": "at θ = 53° from z and φ = 45° from x", "field": "at θ = 59° from z and φ = 45° from x", "electrons_part_pm_per_V": 4.69, "ions_part_pm_per_V": 2.32, "clamped_permittivity_along_the_field": 10.2, "vibrations_that_give_most": [{"frequency_cm-1": 223, "part_pm_per_V": 0.65, "kinetic_energy": "84% on S and 11% on Ag"}, {"frequency_cm-1": 68, "part_pm_per_V": 0.48, "kinetic_energy": "79% on Ag and 11% on S"}, {"frequency_cm-1": 411, "part_pm_per_V": 0.4, "kinetic_energy": "50% on S and 50% on Ti"}]}, "of_the_largest_n3r_over_the_permittivity": {"light_polarised": "at θ = 47° from z and φ = 45° from x", "field": "at θ = 70° from z and φ = 45° from x", "refractive_index": 2.55, "r_pm_per_V": 6.9, "electrons_part_pm_per_V": 4.52, "ions_part_pm_per_V": 2.38, "clamped_permittivity_along_the_field": 9.88, "vibrations_that_give_most": [{"frequency_cm-1": 223, "part_pm_per_V": 0.73, "kinetic_energy": "84% on S and 11% on Ag"}, {"frequency_cm-1": 68, "part_pm_per_V": 0.55, "kinetic_energy": "79% on Ag and 11% on S"}]}, "r_pm_per_V": {"r41": 6.24, "r63": 5.71}, "electrons_parts_pm_per_V": {"r41": 3.97, "r63": 4.34}, "ions_parts_pm_per_V": {"r41": 2.27, "r63": 1.37}, "refractive_indices_for_light_polarised": {"across c": 2.5, "along c": 2.615}}, "structure": {"cell": {"a": 6.052, "c": 10.598}, "sites": [["Ag", "4d", 0, 0.5, 0.25], ["Ca", "2a", 0, 0, 0], ["Ti", "2b", 0, 0, 0.5], ["S", "8i", 0.218, 0.218, 0.3775]], "relaxed_in": "r²SCAN", "starting_structure": "a calculated one from the Alexandria database"}, "ground_state": {"method": "r²SCAN", "program": "dft", "energy_above_hull_meV_per_atom": 69, "magnetic_order": "none"}, "notes_on_the_results": {"notes": ["The electrons' response keeps r²SCAN's own gap, which is about 1.6 eV on its k-mesh, though a mesh can miss the band edges. The cell is clamped, as above its acoustic resonances, so the part that a piezoelectric strain adds is left out.", "The product n³r is largest for about the same light and field as r."]}, "run_times": {"this_property": ["r²SCAN DFPT Raman tensors and χ⁽²⁾ with their ground state (8 atoms, 4×4×4 k-mesh, 5×5×5 k-mesh for the density and further k-points of its own for the field's response): 69 s on 16 vCPUs (Intel Xeon).", "r²SCAN DFPT Γ-point phonons, permittivity and Born charges with their ground state (8 atoms, 75 k-points, further k-points of its own for the field's response): 30 s on 16 vCPUs (Intel Xeon).", "Together these used 26 vCPU-minutes."]}}